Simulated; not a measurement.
{"formula": "InWO4", "space_group": "P2_1/c", "property": "lattice thermal conductivity", "of": {"temperature_K": 300}, "method": {"name": "the phonons' Boltzmann equation with three-phonon, four-phonon and isotope scattering but none by spins, and wave-like tunnelling between branches, on forces from r²SCAN+U", "program": "The DFT code, phono3py 4.13 and FourPhonon 1.3, with our own scripts for the force constants", "known_error": "Our test against measurement left out runs that failed such a check."}, "notes": ["The crystal is taken as perfectly ordered, and any mixing of its elements on one kind of site, as in a solid solution, would usually lower the conductivity, and greatly if their masses differ widely.", "The forces are those of the antiferromagnetic state that was calculated, at 0 K. Heat that the spins carry is left out, and so is their scattering of phonons. That scattering would lower the lattice's part, above all where the spins are disordered. In our test at 300 K, MnF₂, MnO and MnTe, and NiO and Fe₂O₃ with a U, came out at 0.7 to 1.4 times their measured conductivities, but Cr₂O₃ at 3.4 times.", "Wavevectors q are in the reciprocal axes of the conventional cell.", "The values leave out spin–orbit coupling.", "The remaining notes are on the crystal's structure and ground state.", "The gap in r²SCAN+U may be too narrow, but a U on Mo or W can also open a gap in a crystal that is really a metal.", "The magnetic orders were compared without spin–orbit coupling, which is strong on W, and can change which is lowest.", "r²SCAN+U can choose the wrong magnetic order, or give one to a crystal that really has none.", "A U can give moments to a compound with one d electron that really has none, as it does the metal SrVO₃, and VO₂, whose ions really pair."], "caution": "Some of these results are doubtful; see the notes after them.", "values": {"conductivity_W_per_m_K": null}, "structure": {"cell": {"a": 5.777, "b": 4.72, "c": 5.68, "beta": 110.22}, "sites": [["In", "2a", 0, 0, 0], ["W", "2d", 0.5, 0, 0.5], ["O", "4e", 0.1691, 0.1672, 0.3682], ["O", "4e", 0.3725, 0.7176, 0.6731]], "relaxed_in": "r²SCAN+U (U = 3 eV on W)", "starting_structure": "a calculated one from the Alexandria database"}, "ground_state": {"method": "r²SCAN+U", "program": "dft", "energy_above_hull_meV_per_atom": 38, "magnetic_order": "antiferromagnetic"}, "notes_on_the_results": {"notes": ["The conductivity isn't settled, since the fitted force constants miss the cubic forces by 27.7%, where the limit is 25%. That is a failure of the fit, which in a magnet or a metal can come of the electrons changing their state as the atoms move.", "The solution itself came to 10.1 W/(m K), as a mean over directions. That and the figures below may be far off, and count as no values. The force constants were fitted to the forces in 54 randomly displaced supercells, with Born charges found by perturbation theory with PBEsol+U, on the crystal as relaxed in that, with a U of 6.2 eV on W.", "By direction, the solution came to 9.29 W/(m K) along a, 9.94 along b and 10.7 along c, and its principal values are 9.23, 9.94 and 11.2. The lowest lies 10° from a.", "The heat capacity is 2.64 MJ/(m³ K). In displacements as large as classical thermal motion's, the cubic forces are 15% of the harmonic ones. The strongest bonds set that figure, which says little of a loosely held atom. Over all the modes, most of which carry little heat, the phonons' widths are on average 2.1% of their frequencies. Four-phonon collisions make 5% of the scattering of those that carry the heat.", "Half of the heat is carried by phonons below 71 cm⁻¹, and nine tenths below 190, in a spectrum that reaches 825. Half is carried by free paths of over 32 nm, in modes that hold 1.6% of the heat capacity. Half is carried by phonons that are faster than 3.1 km/s, and half by those that live longer than 9.2 ps. These medians follow whichever modes still carry the heat, so more scattering can raise them.", "By frequency, in steps of 50 cm⁻¹ from zero, the shares of the heat are 32, 35, 18, 5, 3 and 2%, with 4% above 300. By branch, counted from the lowest at each wavevector, the first 6 carry 31, 18, 19, 4, 5 and 6%, and the other 30 together 17%.", "These are the 8 modes with the largest shares of the heat on this mesh of 729 wavevectors, each with its number of equivalent wavevectors, its frequency, speed and lifetime, and their joint share: branch 3 at q = (0, 0, 1/9), ×2, 47 cm⁻¹, 6.7 km/s, 46 ps, 2.7%; branch 1 at q = (1/9, 0, 0), ×2, 21 cm⁻¹, 3.1 km/s, 210 ps, 2.7%; branch 3 at q = (0, 1/9, 0), ×2, 43 cm⁻¹, 5.4 km/s, 39 ps, 2.0%; branch 3 at q = (1/9, 0, 0), ×2, 43 cm⁻¹, 6.3 km/s, 35 ps, 1.8%; branch 3 at q = (0, 1/9, 1/9), ×4, 71 cm⁻¹, 6.5 km/s, 16 ps, 1.7%; branch 1 at q = (0, 1/9, 0), ×2, 27 cm⁻¹, 3.4 km/s, 83 ps, 1.6%; branch 3 at q = (1/9, 0, −1/9), ×2, 44 cm⁻¹, 5.6 km/s, 37 ps, 1.6%; branch 1 at q = (1/9, 0, −1/9), ×2, 24 cm⁻¹, 3.2 km/s, 110 ps, 1.5%. The modes nearest Γ also stand for the longer waves that the mesh misses, so their shares, and those of the lowest frequencies, depend on the mesh.", "It would be 5% higher without four-phonon scattering, the same with one isotope of each element, and the same by relaxation times. Tunnelling between modes gives 4% of it, or 0.40 W/(m K), which is left out of the shares of the heat above. Our own correction for the longest sound waves, which phono3py's mesh samples poorly, gives 11% of the conductivity. In grains of 100 nm, whose walls scatter every phonon, it is 6.85 W/(m K), or 68% as much. Of the heat in those grains, tunnelling aside, half is carried below 92 cm⁻¹ and nine tenths below 241, and the lowest three branches carry 55%. With the bulk crystal's tunnelling, the conductivity within such a grain is 6.09 W/(m K) along a, 6.95 along b and 7.32 along c. Tunnelling isn't calculated again for the mean values without four-phonon scattering, with one isotope of each element and in grains, but is held at 0.40 W/(m K).", "By the fitted force constants, the lowest optical mode at Γ is 96 cm⁻¹, with 45% of its kinetic energy on In, 44% on W and 10% on O; and the lowest mode of the waves that double the cell, at q = (1/2, 1/2, 1/2), is 50 cm⁻¹, with 55% of its kinetic energy on W and 38% on In.", "A separate calculation of its harmonic spectrum, by frozen waves, found no imaginary mode at its own wavevectors.", "The remaining notes are on the crystal's structure and ground state.", "The crystal lies 38 meV per atom above another structure of this formula, one built by analogy with a form of AlWO₄, in space group Cmmm."]}, "run_times": {"this_property": ["Drawing of randomly displaced supercells: 2 s on 4 vCPUs (Intel Xeon).", "r²SCAN+U single point, 62 runs (spin-polarised): from 49 s (72 atoms, 8 k-points) to 6.3 min (96 atoms, 8 k-points) on 16 vCPUs (AMD EPYC), summing to 2.1 h.", "PBEsol+U single point, 4 runs (24 atoms, spin-polarised): from 9 s (24 k-points, light settings) to 15 s (36 k-points) on 4 vCPUs (AMD EPYC), summing to 49 s.", "PBEsol+U single point (24 atoms, 144 k-points, spin-polarised): 16 s on 16 vCPUs (AMD EPYC).", "PBEsol+U search for the lowest filling of the orbitals, 2 runs (24 atoms, 8 k-points, spin-polarised, light settings): 10 to 54 s each on 4 vCPUs (AMD EPYC).", "PBEsol+U relaxation (24 atoms, 36 k-points, spin-polarised, 6 steps): 14 s on 16 vCPUs (AMD EPYC).", "PBEsol+U single point with band energies, 2 runs (24 atoms, 144 k-points, spin-polarised): 16 s (bands at 37 k-points) and 28 s (bands at 93 k-points) on 16 vCPUs (AMD EPYC).", "PBEsol+U DFPT permittivity and Born charges with their ground state (24 atoms, 105 k-points, 192-point k-mesh for the field's response in a reduced basis, spin-polarised): 8.4 min on 16 vCPUs (AMD EPYC).", "phono3py and FourPhonon, phonon Boltzmann transport with three-phonon scattering and randomly sampled four-phonon processes, after a fit of force constants to given forces (12 atoms, 729 three-phonon q-points): 6.4 min on 16 vCPUs (AMD EPYC).", "Together these used 38 vCPU-hours."]}}